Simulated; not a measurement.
{"formula": "Ag", "space_group": "P6_3/mmc", "property": "optical response and colour of a metal", "method": {"name": "r²SCAN", "program": "dft", "known_error": "In our tests on 21 metals, its reflectance near 633 nm missed the measured one by 4 percentage points in the median, but by 19 to 28 in copper, TiN and AuAl₂, and in an earlier test by 38 in VN."}, "notes": ["The spectrum is that of independent particles, without local fields or spin–orbit coupling. The free electrons' damping isn't calculated, but taken as 0.1 eV. The transitions between bands are smeared by 0.1 eV, and their lifetimes, which would smooth peaks and dips, are left out.", "A reflectance is a flat surface's at normal incidence, and the colour is that of its mirror reflection in daylight. They and ε are means over polarisations. The film is free-standing and has that mean ε, and the sunlight is AM1.5G. The sphere is far smaller than the wavelength, and a value for a range is a mean over photon energy.", "r²SCAN puts the filled d bands of Ag too high, so any transitions from them begin too low, in a true metal by some tenths of an eV.", "The lowest plasmon is taken as the first energy at which ε₁ rises through zero with an ε₂ under 2, or under 5 if that zero is sharp. The strongest peak of energy loss can lie far higher."], "values": {"unscreened_plasma_energy_of_free_electrons_eV": 9.25, "polarisation_of_plasmon_and_onset": "none, as they are those of the mean ε", "lowest_plasmon_eV": 3.3, "interband_onset_eV": 1.47, "width_of_clear_window_above_plasmon_eV": 0.0, "reflectance_percent": {"450 nm": 89, "550 nm": 92, "633 nm": 93, "650 nm": 93}, "permittivity_at_633_nm": {"ε1": -17, "ε2": 3.0}, "interband_ε2": {"0.5 eV": 0.01, "0.75 eV": 0.03, "1 eV": 0.05, "1.25 eV": 0.15, "1.5 eV": 1.1, "2 eV": 1.8, "3 eV": 0.51, "5 eV": 3.8}, "plasmonic_quality_−ε1/ε2_at_633_nm": 5.7, "colour_CIELAB": {"L*": 97, "a*": 0, "b*": 2, "C*": 2}, "sunlight_absorbed_by_an_opaque_piece_percent": 9, "daylight_through_a_10_nm_film_percent": 54, "width_of_hyperbolic_range_eV": 0.0, "absorption_of_a_small_sphere_in_water_um2_per_um3": {"400 to 700 nm": 54, "700 to 1350 nm": 0.65}, "mean_interband_ε2_from_800_to_2500_nm": 0.23}, "measured": ["Measured on Ag (Fm-3m): plasma energy 9.02 eV (Drude fit to optical data).", "Measured on Ag (Fm-3m): plasma energy 9.1 eV (300 K, infrared Drude fit).", "Measured on Ag (Fm-3m): plasma energy 9.2 eV (optical constants)."], "structure": {"cell": {"a": 2.898, "c": 4.764}, "sites": [["Ag", "2c", "1/3", "2/3", 0.25]], "relaxed_in": "r²SCAN", "starting_structure": "a measured one from the Crystallography Open Database"}, "ground_state": {"method": "r²SCAN", "program": "dft", "energy_above_hull_meV_per_atom": 4, "magnetic_order": "none"}, "notes_on_the_results": {"notes": ["The free electrons' plasma energy is 9.25 eV (9.3 across c and 9.2 along c). With the transitions between bands, the lowest plasmon lies at 3.30 eV, where the mean ε₁ rises through zero and ε₂, with the free electrons' part, is 1.8. By axis, the lowest plasmons are: none under 8 eV (a zero at 6.88 eV is too damped) across c and 3.19 eV along c.", "Up to 8 eV, the mean ε₂ of the transitions between bands has local peaks of 2.0 at 1.8 eV and 4.7 at 3.8 eV. It first reaches 1 at 1.47 eV. It is over 1 at the plasmon, so no clear window, in which it would stay under 1, opens there.", "At 633 nm, depending on the polarisation, it reflects 90% across c and 97% along c, a contrast of 7 points.", "Between 0.5 and 5 eV, a small sphere of it in water absorbs with its most prominent peak at 2.90 eV, where its cross-section for each volume is 341 μm² per μm³ and ε is −3.5 + 0.37i for the polarisation that absorbs most. The sphere's plasmon needs ε₁ near −3.5 and a small ε₂.", "From 3.20 eV to 3.80 eV, ε₁ is negative for one polarisation and positive for another, and that is the widest of several such stretches. But to count as hyperbolic it has to be larger in size than ε₂ in both, and no such range is 0.05 eV wide. Within that stretch it comes nearest at 3.26 eV, where ε is −1.1 + 1.6i across c and 0.87 + 1.2i along c.", "The remaining notes are on the crystal's structure and ground state.", "r²SCAN puts another form of this element lower, and its energy above the hull is measured from that."]}, "run_times": {"this_property": ["r²SCAN single point with independent-particle optics (2 atoms, 2,025 k-points, 12 empty bands): 6.1 min on 4 vCPUs (AMD EPYC)."]}}